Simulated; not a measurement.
{"series": "Al(CH3)2Cl* → Al(CH3)2* + Cl* on Al₃Sc(111)", "what_changes": "the layer that covers the face", "about": "These values are gathered from the members' own records, and the series may have further members that aren't given here. A pair of members is compared in the methods that have both. The methods disagree on it if two put it in opposite orders, each by more than any stated margin, and it's otherwise too close to tell if one is within that margin. Signs are counted likewise. A percentage is null where the mean size is within the margin. Agreement between methods doesn't show that they're right.", "quantities": [{"quantity": "the top above the free molecule, in eV", "methods_and_checks": ["Plane-wave PAW DFT. rev-vdW-DF2 made the structures and vibrations, from starts that learned potentials proposed, and r²SCAN+rVV10, optB88-vdW and RPBE are single points on those structures. optB88-vdW is close kin to rev-vdW-DF2, so their agreement shows little. RPBE has no dispersion, so it binds large fragments too weakly, to the slab and to each other. A star marks what is adsorbed. Energies are electronic, with no zero-point energy unless they say so. PET-MAD ran with D3 dispersion. A covered cell keeps its whole layer, and no barrier to getting through that is counted. Against 15 barriers of small molecules on Ru, Rh, Ir and NiAl, derived from measurements (three are those of functionals that match molecular beams, one of them RPBE), the mean absolute error was 0.41 eV (46% of the mean size) in rev-vdW-DF2, 0.50 (55%) in r²SCAN+rVV10, 0.35 (39%) in optB88-vdW and 0.16 (18%) in RPBE. On average rev-vdW-DF2 put the 7 from the gas 0.56 eV (77%) too low, the 5 splittings on the surface 0.29 eV (31%) too low and the 3 recombinations 0.28 eV (22%) too high. In rev-vdW-DF2, 29 differences between them of over 0.2 eV (0.87 on average) were 58% off, and 86% had the right sign. So rev-vdW-DF2 missed our pass mark (0.2 eV and 25%, with differences under 50% off and 85% right in sign). RPBE met it. Trends between faces are barely tested. No measured case had a halogen, a precursor or a large ligand, or was on Mo or a silicide. That check is of clean faces. Among spectators only two values were checked, water's binding among O on Ru and CO's barrier to burning among O on Rh (with 0.44 of a layer, against the measured 0.5), and the mean absolute error was 0.18 eV (20% of the mean size) in rev-vdW-DF2, 0.33 (37%) in r²SCAN+rVV10, 0.18 (21%) in optB88-vdW and 0.27 (30%) in RPBE. These are too few for a pass."], "members": [{"member": "(MeCp)*, 5 in the cell, or 2.5 a nm² (MeCp is methylcyclopentadienyl, C6H7)", "note": "Its own record lists doubts. ", "rev-vdW-DF2": -0.6, "r²SCAN+rVV10": -0.73, "optB88-vdW": -0.65, "RPBE": 1.0}, {"member": "Me-amd*, 5 in the cell, or 2.5 a nm² (Me-amd is N,N'-dimethylacetamidinate, C4H9N2)", "note": "Its own record lists doubts.", "rev-vdW-DF2": -0.91, "r²SCAN+rVV10": -1.06, "optB88-vdW": -1.02, "RPBE": 1.27}, {"member": "acac*, 5 in the cell, or 2.5 a nm² (acac is acetylacetonate, C5H7O2)", "note": "Its own record lists doubts.", "rev-vdW-DF2": -0.59, "r²SCAN+rVV10": -0.25, "optB88-vdW": -0.69, "RPBE": -0.6}, {"member": "(Cp)*, 6 in the cell, or 3.0 a nm² (Cp is cyclopentadienyl, C5H5)", "note": "Its own record lists doubts.", "rev-vdW-DF2": -0.56, "r²SCAN+rVV10": -0.62, "optB88-vdW": -0.7, "RPBE": 0.81}, {"member": "N(CH3)2*, 5 in the cell, or 4.3 a nm²", "note": "Its own record lists doubts. ", "r²SCAN+rVV10": 0.01, "optB88-vdW": -0.03, "RPBE": 2.0}, {"member": "I*, 6 in the cell, or 5.2 a nm²", "note": "Its own record lists doubts.", "rev-vdW-DF2": -0.47, "r²SCAN+rVV10": -0.51, "optB88-vdW": -0.62, "RPBE": 0.53}, {"member": "Br*, 9 in the cell, or 7.7 a nm²", "note": "The saddle's mode hardly changes the reacting Al–Cl distance, so it's mainly another motion, such as a turn, a slide or an approach to the slab. Its own record lists doubts.", "rev-vdW-DF2": 0.52, "r²SCAN+rVV10": 0.47, "optB88-vdW": 0.4, "RPBE": 1.81}, {"member": "CH3*, 10 in the cell, or 8.6 a nm²", "note": "Its own record lists doubts.", "rev-vdW-DF2": 0.69, "r²SCAN+rVV10": 0.67, "optB88-vdW": 0.64, "RPBE": 2.24}, {"member": "Sc*, 12 in the cell, or 10.3 a nm²", "note": "In DFT a rough band between a minimum of the reactants and one of the products showed no saddle above both, so the top is the highest minimum on it. Its own record lists doubts.", "rev-vdW-DF2": -2.84, "r²SCAN+rVV10": -3.02, "optB88-vdW": -2.89, "RPBE": -2.24}, {"member": "Al*, 19 in the cell, or 16.4 a nm²", "note": "Its own record lists doubts.", "rev-vdW-DF2": -1.07, "r²SCAN+rVV10": -0.94, "optB88-vdW": -1.16, "RPBE": -0.27}]}]}